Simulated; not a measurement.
{"formula": "Mn3VS6", "space_group": "R3", "property": "magnetic ground state among collinear orders", "method": {"name": "r²SCAN", "program": "dft", "known_error": "On metals of V to Ni other than oxides and halides in our tests, it told rightly whether a magnet has a net moment or is an antiferromagnet in 82 of 96, made strong magnets' net moments 14% too large on average, and gave moments to 13 of 22 that have no magnetic order. Its competing phases and elements may have used any of our builds. Put on one zero, their energies agreed within 0.13 meV per atom in nine of ten, but about one magnetic run in fifty ended in another state."}, "notes": ["The moments are spins alone, and a site's is that within a sphere whose radius is about 0.4 of its atom's shortest bond.", "A label such as Mn1 counts that element's sites, in the structure's order.", "The polarisation is averaged over about 0.1 eV.", "Without a U, r²SCAN can turn an insulating sulfide or selenide with moments into a metal, as r²SCAN did GaV₄S₈ in our tests, though most such metals had no gap in HSE06 either.", "r²SCAN can give a metal moments that are too large, or that the real one lacks, and can choose the wrong order."], "caution": "Some of these results are doubtful; see the notes after them.", "structure": {"cell": {"a": 6.116, "c": 16.507}, "sites": [["Mn", "3a", 0, 0, 0], ["Mn", "3a", 0, 0, 0.1922], ["Mn", "3a", 0, 0, 0.5003], ["V", "3a", 0, 0, 0.6945], ["S", "9b", -0.0019, 0.3107, 0.0941], ["S", "9b", 0.0249, 0.6648, 0.2621]], "relaxed_in": "r²SCAN", "starting_structure": "a calculated one from the Alexandria database"}, "values": {"magnetic_order": "ferromagnetic", "kind_of_order_is_decided_in_this_method": true, "net_moment_μB_per_formula_unit": 14.0, "magnetisation_T": 0.92, "site_moments_μB": {"Mn1": 3.81, "Mn2": 3.83, "Mn3": 3.84, "V": 1.79, "S1": -0.09, "S2": -0.07}, "spin_polarisation_at_fermi_level_percent": 100, "whole_band_gap_of_the_insulating_spin_eV": 1.5, "list_of_orders": [{"order": "parallel spins", "energy_meV_per_magnetic_atom": 0}, {"order": "spins opposed in none of the Mn1–Mn2 pairs at 3.17 Å, all of the Mn3–V pairs at 3.20 Å, none of the Mn2–Mn3 pairs at 3.56 Å, none of the Mn2–V pairs at 4.45 Å, half of the Mn1–Mn3 pairs at 4.48 Å and all of the Mn2–V pairs at 4.50 Å", "energy_meV_per_magnetic_atom": 46}, {"order": "spins opposed in all of the Mn1–Mn2 pairs at 3.17 Å, all of the Mn3–V pairs at 3.20 Å, none of the Mn2–Mn3 pairs at 3.56 Å, none of the Mn2–V pairs at 4.45 Å, half of the Mn1–Mn3 pairs at 4.48 Å and all of the Mn2–V pairs at 4.50 Å", "energy_meV_per_magnetic_atom": 72}, {"order": "Mn opposed to V (spins opposed in none of the Mn1–Mn2 pairs at 3.17 Å, all of the Mn3–V pairs at 3.20 Å, none of the Mn2–Mn3 pairs at 3.56 Å, all of the Mn2–V pairs at 4.45 Å, none of the Mn1–Mn3 pairs at 4.48 Å and all of the Mn2–V pairs at 4.50 Å) (1.4 μB on V)", "energy_meV_per_magnetic_atom": 114}]}, "ground_state": {"method": "r²SCAN", "program": "dft", "energy_above_hull_meV_per_atom": 43}, "notes_on_the_results": {"notes": ["By their coarse meshes of k-points, the list's energies can be several meV off.", "This is the lowest state found from 32 collinear starts. The list's distances and energies, per Mn or V atom, are from rougher runs with fewer k-points, on the structure relaxed from parallel spins. With the two compared states relaxed and with the full k-points, the best other state lies 30 meV per Mn or V atom higher. The list leaves out further states, from +73 up.", "The Mn and V ions lie on a symmetry axis and, by a rough count from the net moment, may have their d level partly filled, and no run started from a Jahn–Teller distortion that alternates from ion to ion. So r²SCAN could have missed a gap that needs such a distortion, or an order of the orbitals or charges.", "It is a half-metal, with its gap in the minority spin."]}}